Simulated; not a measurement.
{"formula": "SrGe2VO7", "space_group": "C2", "property": "effective masses", "method": {"name": "r²SCAN+U without spin–orbit coupling or phonons, as the bare bands' conductivity masses, averaged over each edge's carriers at 300 K", "program": "The DFT code and BoltzTraP2 26.3.1"}, "notes": ["A carrier's mass is the harmonic mean over directions.", "The distance to the next band is the least at one k-point, among the states within 0.1 eV of the edge.", "A density-of-states mass is that of one band with both spins which would hold as many carriers.", "The moments are held in their order, which a real crystal may have lost at 300 K. Another order, even of nearly the same energy, can halve or double a heavy mass.", "These masses can depend strongly on the U, and with the same U two codes differed by a quarter in one of our tests. Real carriers in such a crystal may hop as small polarons, which are left out.", "Coordinates of k are in the reciprocal axes of the conventional cell.", "The remaining notes are on the crystal's structure and ground state.", "r²SCAN+U can choose the wrong magnetic order, or give one to a crystal that really has none.", "A U can give moments to a compound with one d electron that really has none, as it does the metal SrVO₃, and VO₂, whose ions really pair."], "caution": "Some of these results are doubtful; see the notes after them.", "values": {"electron_mass_mₑ": 9.5, "electron_masses_by_direction_mₑ": {"normal to the ab plane": 5.1, "along a": 15, "along b": 18}, "electron_density_of_states_mass_mₑ": 5.1, "effective_density_of_conduction_states_at_300_K_per_cm3": 2.8e+20, "conduction_bottom_at": "zone-boundary point k = (0, 1, 0)", "distance_to_the_next_conduction_band_of_its_spin_eV": 0.0, "distance_to_the_conduction_bottom_of_the_other_spin_eV": 0.83, "hole_mass_mₑ": 16, "hole_masses_by_direction_mₑ": {"at 2° from [101]": 7.5, "at 20° from [10−1]": 33, "along b": 39}, "hole_density_of_states_mass_mₑ": 18, "effective_density_of_valence_states_at_300_K_per_cm3": 1.9e+21, "valence_top_at": "near k = (0.41, 0.48, 0.12)", "distance_to_the_next_valence_band_of_its_spin_eV": 0.9, "distance_to_the_valence_top_of_the_other_spin_eV": 0.98}, "structure": {"cell": {"a": 6.956, "b": 8.47, "c": 4.741, "beta": 97.71}, "sites": [["Sr", "2a", 0, 0, 0], ["Ge", "4c", 0.2227, 0.2634, 0.4343], ["V", "2a", 0, 0.5861, 0], ["O", "2b", 0, 0.1712, 0.5], ["O", "4c", 0.1229, 0.7694, 0.2512], ["O", "4c", 0.1724, 0.4335, 0.2325], ["O", "4c", 0.195, 0.6127, 0.7823]], "relaxed_in": "r²SCAN+U (U = 1 eV on V)", "starting_structure": "a calculated one from the Alexandria database"}, "ground_state": {"method": "r²SCAN+U", "program": "dft", "energy_above_hull_meV_per_atom": 76, "magnetic_order": "ferromagnetic"}, "notes_on_the_results": {"notes": ["HSE06 puts the valence top at zone-boundary point k = (0, 1, 0.5), so the holes' masses may differ from these.", "The gap of these bands, 1.63 eV, is well under HSE06's, 3.29, but HSE06 can overstate the gaps of such compounds, so either may be the nearer."], "on_the_method": {"known_error": "We have no test on magnets or on bands as narrow as its electrons' and holes', whose masses depend strongly on the functional and the U, and whose real carriers often hop as small polarons."}}, "run_times": {"this_property": ["r²SCAN+U single point with band energies, 5 runs (11 atoms, 288 k-points, spin-polarised): from 18 s (bands at 1 k-point) to 52 s (bands at 320 k-points) on 16 vCPUs (AMD EPYC), summing to 3.0 min.", "BoltzTraP2, band interpolation and Boltzmann transport (11 atoms, 3 bands, 381 irreducible k-points): 4 s on 4 vCPUs (Intel Xeon).", "Together these used 48 vCPU-minutes."]}}